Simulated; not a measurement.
{"formula": "ZnGeSb2", "space_group": "I-42d", "property": "surface energy and band edges", "of": {"face": "(1 0 1)", "terminations": ["half a plane of Sb, with Zn at 0.68 Å, Sb at 1.33 Å and Ge at 2.04 Å beneath it as cut", "half a plane of Sb, with Zn at 0.68 Å, Sb at 1.33 Å and Ge at 2.04 Å beneath it as cut"]}, "method": {"name": "r²SCAN+rVV10 on a slab, with HSE06 for the band edges that are marked so", "program": "dft", "known_error": "In our tests on ten faces, ionisation energies were on average 0.4 eV off in HSE06 and 0.8 in r²SCAN, and up to 1.1 and 1.7 too low (MgO), and seven faces' affinities 0.3 and 0.4 eV off on average, and up to 0.9 and 1.2; the surface energy is untested."}, "notes": ["The band edges are the crystal's own, and leave out the face's states in the gap, which either side may hold.", "The cut leaves half of one plane on each side, and a face that ends in a whole plane can have very different values.", "The cut breaks 7.3 Zn–Sb (2.62 Å) and 2.4 Ge–Sb (2.65 Å) bonds per nm², for the two new faces together.", "The slab's two sides end in the same planes, but their atoms may lie differently, so its energy and stress are their means, and any pair of numbers has one for each.", "The slab is bare and stoichiometric. A learned potential (PET-OMat) chose its cut and starting positions, from which r²SCAN+rVV10 relaxed it, with its middle held. A reconstruction may have been missed.", "The remaining notes are on the crystal's structure and ground state.", "With spin–orbit coupling a gap in r²SCAN+rVV10 is usually too narrow, so it needn't be nearer the real one than the gap without."], "caution": "Some of these results are doubtful; see the notes after them.", "values": {"mean_surface_energy_J_per_m2": 0.73, "ionisation_energy_eV": [4.23, 4.19], "electron_affinity_eV": [3.99, 3.96], "ionisation_energy_hse06_eV": [4.31, 4.28], "electron_affinity_hse06_eV": [3.7, 3.68], "empty_surface_states_below_conduction_bottom_eV": 0.22, "mean_tensile_surface_stress_averaged_over_directions_N_per_m": 1.3, "outer_atoms_move_out_from_slab_middle_A": [{"Sb": -0.14}, {"Sb": -0.1}]}, "structure": {"cell": {"a": 6.089, "c": 12.104}, "sites": [["Zn", "4a", 0, 0, 0], ["Ge", "4b", 0, 0, 0.5], ["Sb", "8d", 0.2455, 0.25, 0.125]], "relaxed_in": "r²SCAN+rVV10", "starting_structure": "a calculated one, made by putting other elements into a structure from the Materials Project or the Crystallography Open Database and relaxing it with the learned potential PET-OMat", "slab": {"atoms": 64, "thickness_A": 21.8, "surface_cell": {"a": 7.43, "b": 11.37, "gamma": 102.4}}}, "ground_state": {"method": "r²SCAN+rVV10", "program": "dft", "energy_above_hull_meV_per_atom": 15, "magnetic_order": "none"}, "notes_on_the_results": {"notes": ["The values leave out spin–orbit coupling, which takes the crystal's gap from 0.23 to 0.00 eV, and can move both band edges. If it inverts the bands, the real face may have states that cross the gap.", "Another cut of this face gives 0.76 J/m², as the mean of its two sides.", "Another cut of this face gives 0.77 J/m².", "The remaining notes are on the crystal's structure and ground state.", "In r²SCAN+rVV10, a gap as narrow as this crystal's is often half the real one, or less."]}, "run_times": {"this_property": ["The learned potential PET-OMat, first guess at the structure, which DFT may not use (8 atoms): 10 s on 4 vCPUs (AMD EPYC).", "The learned potential PET-OMat, screening and relaxations of candidate slabs, 3 runs (at most 128 atoms): from 28 s (1 face) to 4.7 min (13 faces) on 16 vCPUs (AMD EPYC), summing to 6.8 min.", "r²SCAN+rVV10 single point, 26 runs: from 14 s (16 atoms, 96 k-points) to 5.1 min (32 atoms, 72 k-points, cell with vacuum) on 16 vCPUs, summing to 33 min.", "r²SCAN+rVV10 single point, 4 runs: from 15 s (8 atoms, 128 k-points) to 50 s (16 atoms, 105 k-points) on 4 vCPUs (AMD EPYC), summing to 2.2 min.", "r²SCAN+rVV10 relaxation in a fixed cell, 11 runs (cell with vacuum): from 27 s (24 atoms, 9 k-points, 6 steps) to 1.9 min (48 atoms, 8 k-points, 13 steps) on 16 vCPUs (AMD EPYC), summing to 13 min.", "HSE06 single point with band energies, 2 runs (8 atoms, 75 k-points): 26 s (bands at 4 k-points) and 29 s (bands at 3 k-points) on 16 vCPUs (AMD EPYC).", "r²SCAN+rVV10 single point with band energies (8 atoms, 75 k-points, bands at 1 k-point): 8 s on 4 vCPUs (AMD EPYC).", "r²SCAN+rVV10 single point with band energies, 4 runs (cell with vacuum): from 68 s (40 atoms, 16 k-points, bands at 20 k-points) to 2.9 min (64 atoms, 12 k-points, bands at 17 k-points) on 16 vCPUs (AMD EPYC), summing to 9.1 min.", "HSE06 single point, 5 runs (cell with vacuum): from 80 s (24 atoms, 9 k-points) to 4.5 min (48 atoms, 6 k-points) on 16 vCPUs (AMD EPYC), summing to 16 min.", "Together these used 21 vCPU-hours.", "These runs were for 6 cuts of its faces together."]}}